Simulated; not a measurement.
{"formula": "AuTi4N3", "space_group": "P6_3/mmc", "property": "relaxed structure and formation energy", "method": {"name": "r²SCAN", "program": "dft", "known_error": "On compounds other than oxides and halides in our tests, it missed measured formation enthalpies by 0.06 eV per atom and volumes by 1.6% on average. Its competing phases and elements may have used any of our builds. Put on one zero, their energies agreed within 0.13 meV per atom in nine of ten, but about one magnetic run in fifty ended in another state."}, "notes": ["A learned potential took the relaxation's first steps, and DFT finished it. No distortion of lower symmetry was looked for, except any that an order of spins or orbitals brings, so the crystal may be unstable against one.", "The values with spin–orbit coupling rest on a further run, with no atom moved. All the others leave it out.", "The hull is built from a list of measured and predicted phases of these elements, in the same method. Most of those were relaxed by a learned potential and then loosely by DFT, which in a few left the potential's cell as it was.", "In our tests the cohesive energies of 22 transition metals missed by 0.4 eV per atom on average, and a compound carries its elements' errors in proportion.", "The states at the Fermi level are averaged over about 0.1 eV.", "A label such as Ti1 counts that element's sites, in the structure's order.", "The formation energy is relative to fcc Au, ω-Ti (lower in r²SCAN than its usual form) and N₂ molecules.", "Our list of phases has no other structure of this formula, so none was compared."], "structure": {"cell": {"a": 3.001, "c": 23.362}, "sites": [["Au", "2c", "1/3", "2/3", 0.25], ["Ti", "4e", 0, 0, 0.1531], ["Ti", "4f", "1/3", "2/3", 0.0533], ["N", "2a", 0, 0, 0], ["N", "4f", "1/3", "2/3", 0.6053]], "relaxed_in": "r²SCAN", "before_relaxation": {"source": "a calculated one from the Open Quantum Materials Database", "space_group": "P6_3/mmc", "cell": {"a": 3.003, "c": 23.46}, "sites": [["Au", "2c", "1/3", "2/3", 0.25], ["Ti", "4e", 0, 0, 0.1531], ["Ti", "4f", "1/3", "2/3", 0.0532], ["N", "2a", 0, 0, 0], ["N", "4f", "1/3", "2/3", 0.6054]]}}, "values": {"formation_energy_eV_per_atom": -1.587, "energy_above_hull_meV_per_atom": 23, "cohesive_energy_eV_per_atom": 6.15, "band_gap_eV": 0.0, "states_at_fermi_level_per_eV_per_atom": 0.34, "unenhanced_sommerfeld_coefficient_mJ_per_K2_per_mol_of_atoms": 0.79, "density_g_per_cm3": 7.85, "volume_Å3_per_atom": 11.38, "magnetic_order": "none", "formation_energy_with_spin_orbit_eV_per_atom": -1.595, "band_gap_with_spin_orbit_eV": 0.0, "states_at_fermi_level_with_spin_orbit_per_eV_per_atom": 0.33, "dimensions_of_bonding": 3, "is_polar": false, "nearest_neighbours_Å": {"Ti–N": 2.06, "Au–Ti": 2.85}, "neighbours": {"Au": "6 Ti at 2.85 Å and 6 Au at 3.00 Å [anticuboctahedron]", "Ti1": "3 N at 2.06 Å, 3 Au at 2.85 Å and 9 Ti (3 at 2.91 and 6 at 3.00 Å)", "Ti2": "6 N (3 at 2.12 and 3 at 2.13 Å) and 12 Ti (3 at 2.91, 6 at 3.00 and 3 at 3.03 Å) [TiN₆ octahedron]", "N1": "6 Ti at 2.13 Å", "N2": "6 Ti (3 at 2.06 and 3 at 2.12 Å)"}, "lowest_mixture_of_other_formulas": [{"formula": "Ti6N5", "space_group": "C2/m", "share_of_atoms": 0.688, "formation_energy_eV_per_atom": -1.854, "structure_is_from": "Alexandria"}, {"formula": "TiAu2", "space_group": "Cmcm", "share_of_atoms": 0.188, "formation_energy_eV_per_atom": -0.489, "structure_is_from": "our own calculations"}, {"formula": "TiN", "space_group": "Fm-3m", "share_of_atoms": 0.125, "formation_energy_eV_per_atom": -1.943, "structure_is_from": "the Materials Project"}], "energy_above_that_mixture_meV_per_atom": 23}, "notes_on_the_results": {"notes": ["Through its 3 N, Ti1 shares edges with 3 Ti, and corners with 9 Ti (Ti–N–Ti 93 to 178°). Through its 6 N, Ti2 shares edges with 12 Ti, and corners with 6 Ti (Ti–N–Ti 178 to 180°). That count leaves out Au.", "No lower state came from starting with parallel spins. The first, coarse run had moments, which died in the relaxation."]}, "run_times": {"relaxation_and_ground_state": ["The learned potential PET-MAD, first guess at the structure, which DFT may not use (16 atoms): 13 s on 4 vCPUs (AMD EPYC).", "r²SCAN single point, 4 runs (16 atoms): from 12 s (64 k-points, spin-polarised) to 25 s (288 k-points, spin-polarised, light settings) on 4 vCPUs (AMD EPYC), summing to 73 s.", "r²SCAN single point (16 atoms, 867 k-points): 10 s on 16 vCPUs (AMD EPYC).", "r²SCAN relaxation, 3 runs (16 atoms): from 15 s to 18 s (both of those: 288 k-points, spin-polarised, 5 steps) on 16 vCPUs (AMD EPYC), summing to 48 s.", "r²SCAN single point with band energies (16 atoms, 338 k-points, bands at 122 k-points): 13 s on 16 vCPUs (AMD EPYC).", "r²SCAN single point with density of states (16 atoms, 200 k-points, 1,600-point k-mesh for the density of states): 14 s on 16 vCPUs (AMD EPYC).", "r²SCAN+SOC single point with density of states (16 atoms, 200 k-points, 1,600-point k-mesh for the density of states): 32 s on 16 vCPUs (AMD EPYC).", "Together these used 37 vCPU-minutes."]}}